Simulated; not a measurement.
{"formula": "CaYIr2Al", "space_group": "Imm2", "property": "Mössbauer parameters", "of": {"nucleus": "193Ir"}, "method": {"name": "r²SCAN", "program": "dft", "known_error": "These runs use's own PAW data, which differ from the ground state's."}, "notes": ["Spin–orbit coupling is left out, which can move the gradients at and beside Ir. In our tests it moved some heavy elements' by next to nothing, and Bi's in Bi₂Se₃ by over half."], "values": {"sites": {"Ir": {"isomer_shift_mm_per_s": 1.44, "quadrupole_splitting_mm_per_s": -6.47, "Vzz_1e21_V_per_m2": -41.1, "asymmetry": 0.35, "Vzz_axis": "along b (towards a neighbouring Ir)"}}}, "structure": {"cell": {"a": 3.997, "b": 5.786, "c": 8.727}, "sites": [["Ca", "2a", 0, 0, 0], ["Y", "2a", 0, 0, 0.4005], ["Ir", "4d", 0, 0.2644, 0.705], ["Al", "2b", 0, 0.5, 0.203]], "relaxed_in": "r²SCAN", "starting_structure": "a calculated one from the Open Quantum Materials Database"}, "ground_state": {"method": "r²SCAN", "program": "dft", "energy_above_hull_meV_per_atom": 0, "magnetic_order": "none"}, "notes_on_the_results": {"notes": ["The parameters are for atoms at rest. Velocities are for the γ ray of 73 keV. The splitting has the sign of eQVzz, for the ground level's tabulated quadrupole moment Q of +751 mb (Stone, IAEA, INDC(NDS)-0833, 2021).", "By Löwdin's projections in the DFT code, Ir's d orbitals hold 8.23 electrons, and dxy + dx²−y² − (dxz + dyz)/2 − dz² is +0.13, with z along the axis of Vzz. These counts move charge from anions to cations, so they compare only between sites with like neighbours, and to about 0.03 electron. A positive imbalance makes Vzz more positive, but uneven p orbitals, which aren't counted, often outweigh it.", "The isomer shift is against Ir metal, from the density at the nucleus by a straight line that is fitted to the measured shifts of 7 sites. So few sites make the known error itself unsure, and five of them are complex ions, which we calculated in salts of our own choice."]}, "run_times": {"this_property": ["r²SCAN single point with electric field gradients (5 atoms, 4,608 k-points): 3.0 min on 4 vCPUs (Intel Xeon).", "r²SCAN single point with electric field gradients on a coarser k-mesh as a check (5 atoms, 1,944 k-points): 25 s on 4 vCPUs (Intel Xeon).", "r²SCAN single point (5 atoms, 864 k-points): 22 s on 4 vCPUs (AMD EPYC).", "Together these used 15 vCPU-minutes."]}}